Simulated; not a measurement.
{"material": "amorphous Sc₀.₈Si₀.₂O₁.₆ on 4H-SiC", "family": "amorphous insulators on GaN and silicon carbide", "design": {"channel": "4H-SiC", "host": "Sc", "guest": "Si", "share": 0.2, "nitrogen": 0}, "what": "one periodic stack of amorphous Sc₀.₈Si₀.₂O₁.₆ and 4H-SiC(0001), with two interfaces", "formula": "Sc32C120H24O76Si128", "method": "Quenched from the melt with the learned potential PET-MAD, and partly relaxed in r²SCAN with the channel's inner planes held. The barriers use this stack's line-up, HSE06 edges for the channel, and dielectric-dependent PBE0 edges for the vibrating glass. The channel is two mirrored halves, whose backs are capped with hydrogen and face each other across a gap.", "check_against_measurements": {"summary": "Barriers for holes were compared with 18 photoemission values from three groups, mostly of simple oxides on GaN. A change of insulator within one group's values was 0.63 eV off, against 1.03 eV for predicting no change, but among the metal oxides alone it was hardly better than predicting no change. Barriers for electrons failed the same check (1.6 eV off, no better than no change), and oxynitrides, the interface's own dipole and the other properties are unchecked.", "properties": {"barrier for holes": {"bar": "missed, with an error in a change of 0.63 eV, where 0.5 was allowed and predicting no change gives 1.03", "least_change_taken_as_resolved": "0.65 eV"}}, "failed": {"barrier for electrons": "an error in a change of 1.63 eV, against a bar of 0.50 and 1.60 for predicting no change"}}, "known_limit": "Against 12 measured cases on GaN and SiC, ten of this method's conduction edges were within about 0.8 eV, as often high as low. MgO's was about 3 eV too low, and that of an oxide of Al and Ti 1.5 eV too high. So a change in the barrier for electrons between insulators was no better than predicting none.", "caveats": ["By our own rule, a cell is partly crystallised if its cations' strongest Bragg peak is over half a perfect crystal's. Glassy ones have 0.15 to 0.4 of it, and some lie between.", "The hybrid's gaps of these glasses can miss those of real films by about 2 eV either way. Silica's is 9.9 eV against a measured 8.9 (Afanas'ev and Stesmans, 2000), and MgO's barriers on GaN are 2.3 eV for holes and 0.1 for electrons, against a measured 1.2 and 2.8 (Supardan and colleagues, 2019)."], "quench_ps": 13.8, "partly_crystallised": false, "strongest_bragg_peak_of_the_cations": 0.19, "barriers_ev": {"electrons": 1.098, "holes": 2.253}, "r2scan_gap_at_one_k_point_ev": 2.961, "largest_force_left_ev_angstrom": 0.07, "structure_from_learned_potential": {"lattice_angstrom": [[9.228, 5.328, 0.0], [-9.228, 5.328, 0.0], [0.0, 0.0, 45.67]], "sites_fractional": [["Si", 0.0015, 0.4983, 0.5995], ["Si", 0.1631, 0.8305, 0.6015], ["Si", 0.9988, 0.9994, 0.6007], ["Si", 0.1593, 0.3287, 0.6015], ["Si", 0.3335, 0.6709, 0.5997], ["Si", 0.3321, 0.1699, 0.5999], ["Si", 0.4947, 0.5002, 0.6002], ["Si", 0.6671, 0.8319, 0.6002], ["Si", 0.4975, 0.0007, 0.6009], ["Si", 0.6623, 0.3339, 0.5998], ["Si", 0.8337, 0.663, 0.6001], ["Si", 0.8305, 0.166, 0.602], ["C", 0.1668, 0.6686, 0.5861], ["C", 0.3305, 0.9997, 0.5874], ["C", 0.1639, 0.166, 0.5869], ["C", 0.3274, 0.4989, 0.5871], ["C", 0.5018, 0.8359, 0.5866], ["C", 0.4973, 0.3355, 0.5859], ["C", 0.6655, 0.6647, 0.587], ["C", 0.8324, 0.9999, 0.5872], ["C", 0.6643, 0.1663, 0.5871], ["C", 0.8326, 0.4976, 0.5863], ["C", 0.999, 0.833, 0.5868], ["C", 0.9966, 0.3294, 0.5866], ["Si", 0.1668, 0.6674, 0.545], ["Si", 0.3327, 0.9997, 0.5454], ["Si", 0.166, 0.1666, 0.5452], ["Si", 0.3317, 0.4994, 0.5453], ["Si", 0.5005, 0.8341, 0.5451], ["Si", 0.4995, 0.3338, 0.5448], ["Si", 0.6665, 0.6663, 0.5452], ["Si", 0.8332, 0.0002, 0.5454], ["Si", 0.6664, 0.1665, 0.5454], ["Si", 0.8331, 0.4995, 0.545], ["Si", 0.0001, 0.8334, 0.5452], ["Si", 0.9993, 0.3322, 0.5452], ["C", 0.1667, 0.5, 0.5313], ["C", 0.3333, 0.8333, 0.5313], ["C", 0.1667, 1.0, 0.5313], ["C", 0.3333, 0.3333, 0.5313], ["C", 0.5, 0.6667, 0.5313], ["C", 0.5, 0.1667, 0.5313], ["C", 0.6667, 0.5, 0.5313], ["C", 0.8333, 0.8333, 0.5313], ["C", 0.6667, 1.0, 0.5313], ["C", 0.8333, 0.3333, 0.5313], ["C", 0.0, 0.6667, 0.5313], ["C", 0.0, 0.1667, 0.5313], ["Si", 0.1667, 0.5, 0.4898], ["Si", 0.3333, 0.8333, 0.4898], ["Si", 0.1667, 1.0, 0.4898], ["Si", 0.3333, 0.3333, 0.4898], ["Si", 0.5, 0.6667, 0.4898], ["Si", 0.5, 0.1667, 0.4898], ["Si", 0.6667, 0.5, 0.4898], ["Si", 0.8333, 0.8333, 0.4898], ["Si", 0.6667, 1.0, 0.4898], ["Si", 0.8333, 0.3333, 0.4898], ["Si", 0.0, 0.6667, 0.4898], ["Si", 0.0, 0.1667, 0.4898], ["C", 0.1667, 0.6667, 0.476], ["C", 0.3333, 0.0, 0.476], ["C", 0.1667, 0.1667, 0.476], ["C", 0.3333, 0.5, 0.476], ["C", 0.5, 0.8333, 0.476], ["C", 0.5, 0.3333, 0.476], ["C", 0.6667, 0.6667, 0.476], ["C", 0.8333, 0.0, 0.476], ["C", 0.6667, 0.1667, 0.476], ["C", 0.8333, 0.5, 0.476], ["C", 0.0, 0.8333, 0.476], ["C", 0.0, 0.3333, 0.476], ["Si", 0.1667, 0.6667, 0.4346], ["Si", 0.3333, 0.0, 0.4346], ["Si", 0.1667, 0.1667, 0.4346], ["Si", 0.3333, 0.5, 0.4346], ["Si", 0.5, 0.8333, 0.4346], ["Si", 0.5, 0.3333, 0.4346], ["Si", 0.6667, 0.6667, 0.4346], ["Si", 0.8333, 0.0, 0.4346], ["Si", 0.6667, 0.1667, 0.4346], ["Si", 0.8333, 0.5, 0.4346], ["Si", 0.0, 0.8333, 0.4346], ["Si", 0.0, 0.3333, 0.4346], ["C", 1.0, 0.5, 0.421], ["C", 0.1667, 0.8333, 0.421], ["C", 0.0, 0.0, 0.421], ["C", 0.1667, 0.3333, 0.421], ["C", 0.3333, 0.6667, 0.421], ["C", 0.3333, 0.1667, 0.421], ["C", 0.5, 0.5, 0.421], ["C", 0.6667, 0.8333, 0.421], ["C", 0.5, 1.0, 0.421], ["C", 0.6667, 0.3333, 0.421], ["C", 0.8333, 0.6667, 0.421], ["C", 0.8333, 0.1667, 0.421], ["Si", 1.0, 0.5, 0.3795], ["Si", 0.1667, 0.8333, 0.3795], ["Si", 0.0, 0.0, 0.3795], ["Si", 0.1667, 0.3333, 0.3795], ["Si", 0.3333, 0.6667, 0.3795], ["Si", 0.3333, 0.1667, 0.3795], ["Si", 0.5, 0.5, 0.3795], ["Si", 0.6667, 0.8333, 0.3795], ["Si", 0.5, 1.0, 0.3795], ["Si", 0.6667, 0.3333, 0.3795], ["Si", 0.8333, 0.6667, 0.3795], ["Si", 0.8333, 0.1667, 0.3795], ["C", 0.1667, 0.6667, 0.3657], ["C", 0.3333, 0.0, 0.3657], ["C", 0.1667, 0.1667, 0.3657], ["C", 0.3333, 0.5, 0.3657], ["C", 0.5, 0.8333, 0.3657], ["C", 0.5, 0.3333, 0.3657], ["C", 0.6667, 0.6667, 0.3657], ["C", 0.8333, 0.0, 0.3657], ["C", 0.6667, 0.1667, 0.3657], ["C", 0.8333, 0.5, 0.3657], ["C", 0.0, 0.8333, 0.3657], ["C", 0.0, 0.3333, 0.3657], ["H", 0.1667, 0.6667, 0.3423], ["H", 0.3333, 0.0, 0.3423], ["H", 0.1667, 0.1667, 0.3423], ["H", 0.3333, 0.5, 0.3423], ["H", 0.5, 0.8333, 0.3423], ["H", 0.5, 0.3333, 0.3423], ["H", 0.6667, 0.6667, 0.3423], ["H", 0.8333, 0.0, 0.3423], ["H", 0.6667, 0.1667, 0.3423], ["H", 0.8333, 0.5, 0.3423], ["H", 0.0, 0.8333, 0.3423], ["H", 0.0, 0.3333, 0.3423], ["Si", 0.0043, 0.5007, 0.9997], ["Si", 0.1695, 0.8364, 0.9986], ["Si", 0.0051, 0.0092, 0.9981], ["Si", 0.1648, 0.3374, 0.0006], ["Si", 0.3357, 0.669, 0.0008], ["Si", 0.3365, 0.1745, 0.9991], ["Si", 0.5022, 0.5023, 0.0034], ["Si", 0.6664, 0.8333, 0.999], ["Si", 0.5021, 0.0045, 0.9988], ["Si", 0.6685, 0.3356, 0.0005], ["Si", 0.8346, 0.6709, 0.9992], ["Si", 0.8373, 0.1718, 0.001], ["C", 0.1682, 0.6691, 0.0135], ["C", 0.3355, 0.0051, 0.0126], ["C", 0.1695, 0.172, 0.0135], ["C", 0.3329, 0.5017, 0.0145], ["C", 0.5023, 0.8375, 0.0133], ["C", 0.5027, 0.335, 0.0149], ["C", 0.6699, 0.6711, 0.0145], ["C", 0.8342, 0.0019, 0.0126], ["C", 0.6688, 0.1684, 0.0135], ["C", 0.8369, 0.504, 0.0127], ["C", 0.0025, 0.8387, 0.012], ["C", 0.0002, 0.3353, 0.0152], ["Si", 0.1667, 0.6671, 0.0549], ["Si", 0.3336, 0.0009, 0.0545], ["Si", 0.1671, 0.1673, 0.0548], ["Si", 0.3326, 0.5, 0.0556], ["Si", 0.5006, 0.8344, 0.0549], ["Si", 0.5001, 0.3329, 0.0556], ["Si", 0.6679, 0.6681, 0.0554], ["Si", 0.8334, 0.0001, 0.0546], ["Si", 0.6668, 0.1665, 0.0551], ["Si", 0.8341, 0.501, 0.0547], ["Si", 0.0006, 0.8345, 0.0543], ["Si", 0.9999, 0.3336, 0.0558], ["C", 0.1667, 0.5, 0.0688], ["C", 0.3333, 0.8333, 0.0688], ["C", 0.1667, 1.0, 0.0688], ["C", 0.3333, 0.3333, 0.0688], ["C", 0.5, 0.6667, 0.0688], ["C", 0.5, 0.1667, 0.0688], ["C", 0.6667, 0.5, 0.0688], ["C", 0.8333, 0.8333, 0.0688], ["C", 0.6667, 1.0, 0.0688], ["C", 0.8333, 0.3333, 0.0688], ["C", 0.0, 0.6667, 0.0688], ["C", 0.0, 0.1667, 0.0688], ["Si", 0.1667, 0.5, 0.1103], ["Si", 0.3333, 0.8333, 0.1103], ["Si", 0.1667, 1.0, 0.1103], ["Si", 0.3333, 0.3333, 0.1103], ["Si", 0.5, 0.6667, 0.1103], ["Si", 0.5, 0.1667, 0.1103], ["Si", 0.6667, 0.5, 0.1103], ["Si", 0.8333, 0.8333, 0.1103], ["Si", 0.6667, 1.0, 0.1103], ["Si", 0.8333, 0.3333, 0.1103], ["Si", 0.0, 0.6667, 0.1103], ["Si", 0.0, 0.1667, 0.1103], ["C", 0.1667, 0.6667, 0.1241], ["C", 0.3333, 0.0, 0.1241], ["C", 0.1667, 0.1667, 0.1241], ["C", 0.3333, 0.5, 0.1241], ["C", 0.5, 0.8333, 0.1241], ["C", 0.5, 0.3333, 0.1241], ["C", 0.6667, 0.6667, 0.1241], ["C", 0.8333, 0.0, 0.1241], ["C", 0.6667, 0.1667, 0.1241], ["C", 0.8333, 0.5, 0.1241], ["C", 0.0, 0.8333, 0.1241], ["C", 0.0, 0.3333, 0.1241], ["Si", 0.1667, 0.6667, 0.1654], ["Si", 0.3333, 0.0, 0.1654], ["Si", 0.1667, 0.1667, 0.1654], ["Si", 0.3333, 0.5, 0.1654], ["Si", 0.5, 0.8333, 0.1654], ["Si", 0.5, 0.3333, 0.1654], ["Si", 0.6667, 0.6667, 0.1654], ["Si", 0.8333, 0.0, 0.1654], ["Si", 0.6667, 0.1667, 0.1654], ["Si", 0.8333, 0.5, 0.1654], ["Si", 0.0, 0.8333, 0.1654], ["Si", 0.0, 0.3333, 0.1654], ["C", 1.0, 0.5, 0.1791], ["C", 0.1667, 0.8333, 0.1791], ["C", 0.0, 0.0, 0.1791], ["C", 0.1667, 0.3333, 0.1791], ["C", 0.3333, 0.6667, 0.1791], ["C", 0.3333, 0.1667, 0.1791], ["C", 0.5, 0.5, 0.1791], ["C", 0.6667, 0.8333, 0.1791], ["C", 0.5, 1.0, 0.1791], ["C", 0.6667, 0.3333, 0.1791], ["C", 0.8333, 0.6667, 0.1791], ["C", 0.8333, 0.1667, 0.1791], ["Si", 1.0, 0.5, 0.2205], ["Si", 0.1667, 0.8333, 0.2205], ["Si", 0.0, 0.0, 0.2205], ["Si", 0.1667, 0.3333, 0.2205], ["Si", 0.3333, 0.6667, 0.2205], ["Si", 0.3333, 0.1667, 0.2205], ["Si", 0.5, 0.5, 0.2205], ["Si", 0.6667, 0.8333, 0.2205], ["Si", 0.5, 1.0, 0.2205], ["Si", 0.6667, 0.3333, 0.2205], ["Si", 0.8333, 0.6667, 0.2205], ["Si", 0.8333, 0.1667, 0.2205], ["C", 0.1667, 0.6667, 0.2343], ["C", 0.3333, 0.0, 0.2343], ["C", 0.1667, 0.1667, 0.2343], ["C", 0.3333, 0.5, 0.2343], ["C", 0.5, 0.8333, 0.2343], ["C", 0.5, 0.3333, 0.2343], ["C", 0.6667, 0.6667, 0.2343], ["C", 0.8333, 0.0, 0.2343], ["C", 0.6667, 0.1667, 0.2343], ["C", 0.8333, 0.5, 0.2343], ["C", 0.0, 0.8333, 0.2343], ["C", 0.0, 0.3333, 0.2343], ["H", 0.1667, 0.6667, 0.2578], ["H", 0.3333, 0.0, 0.2578], ["H", 0.1667, 0.1667, 0.2578], ["H", 0.3333, 0.5, 0.2578], ["H", 0.5, 0.8333, 0.2578], ["H", 0.5, 0.3333, 0.2578], ["H", 0.6667, 0.6667, 0.2578], ["H", 0.8333, 0.0, 0.2578], ["H", 0.6667, 0.1667, 0.2578], ["H", 0.8333, 0.5, 0.2578], ["H", 0.0, 0.8333, 0.2578], ["H", 0.0, 0.3333, 0.2578], ["O", 0.8539, 0.9695, 0.6897], ["O", 0.3799, 0.4082, 0.9166], ["Sc", 0.2827, 0.7029, 0.7235], ["O", 0.5043, 0.0078, 0.9624], ["Sc", 0.1891, 0.2014, 0.9329], ["O", 0.6273, 0.4963, 0.6955], ["O", 0.4418, 0.891, 0.7457], ["Sc", 0.7967, 0.4501, 0.8913], ["O", 0.6445, 0.3298, 0.6354], ["O", 0.4241, 0.6779, 0.6909], ["Si", 0.8158, 0.6884, 0.9284], ["O", 0.8234, 0.4006, 0.6816], ["O", 0.6728, 0.9059, 0.8286], ["O", 0.1562, 0.0595, 0.6905], ["Sc", 0.0733, 0.863, 0.8952], ["O", 0.4864, 0.1708, 0.6821], ["O", 0.8959, 0.7165, 0.6908], ["O", 0.4647, 0.4131, 0.7565], ["O", 0.1438, 0.8495, 0.8022], ["Sc", 0.467, 0.5333, 0.7187], ["Sc", 0.7781, 0.4059, 0.8231], ["O", 0.6995, 0.2057, 0.7349], ["O", 0.1885, 0.5489, 0.8765], ["O", 0.8745, 0.8501, 0.9159], ["Sc", 0.6742, 0.5232, 0.7701], ["O", 0.4095, 0.7225, 0.9106], ["Sc", 0.848, 0.064, 0.8093], ["O", 0.2377, 0.8094, 0.8993], ["O", 0.3424, 0.3862, 0.688], ["Sc", 0.688, 0.2034, 0.6628], ["O", 0.1819, 0.8322, 0.9633], ["Si", 0.1882, 0.9899, 0.7198], ["O", 0.7825, 0.0484, 0.7681], ["O", 0.8488, 0.6018, 0.8011], ["Sc", 0.3375, 0.8327, 0.9404], ["O", 0.3272, 0.1108, 0.7395], ["Sc", 0.0297, 0.3496, 0.8753], ["O", 0.2745, 0.3151, 0.7996], ["O", 0.1505, 0.3203, 0.6381], ["Sc", 0.3947, 0.5292, 0.7844], ["O", 0.4776, 0.4963, 0.6363], ["O", 0.0409, 0.2596, 0.9172], ["O", 0.664, 0.8246, 0.9627], ["Sc", 0.4748, 0.6196, 0.9372], ["O", 0.0107, 0.0355, 0.9628], ["Sc", 0.6739, 0.1798, 0.9325], ["O", 0.887, 0.3996, 0.8594], ["O", 0.0476, 0.2254, 0.8394], ["Sc", 0.2921, 0.0095, 0.6616], ["O", 0.8511, 0.1884, 0.9636], ["Si", 0.9916, 0.3367, 0.9446], ["Si", 0.2071, 0.2444, 0.8319], ["Sc", 0.0282, 0.1492, 0.6735], ["O", 0.0049, 0.8245, 0.8536], ["O", 0.1646, 0.6901, 0.7602], ["O", 0.8245, 0.1646, 0.6379], ["Sc", 0.5229, 0.8443, 0.6618], ["O", 0.1956, 0.0855, 0.8286], ["O", 0.16, 0.8276, 0.638], ["Sc", 0.4947, 0.3517, 0.665], ["O", 0.6929, 0.6733, 0.7355], ["O", 0.7952, 0.2307, 0.8104], ["Sc", 0.7535, 0.7001, 0.8289], ["O", 0.3337, 0.1784, 0.6359], ["O", 0.8444, 0.6638, 0.6358], ["O", 0.5053, 0.5047, 0.9682], ["O", 0.4084, 0.7122, 0.8066], ["O", 0.1743, 0.0625, 0.9054], ["Sc", 0.502, 0.4738, 0.8752], ["O", 0.6924, 0.499, 0.855], ["Sc", 0.9835, 0.6057, 0.6651], ["O", 0.4107, 0.8094, 0.8571], ["Si", 0.7716, 0.6128, 0.7135], ["O", 0.3473, 0.6726, 0.9649], ["O", 0.648, 0.5818, 0.9177], ["O", 0.5511, 0.6599, 0.8538], ["O", 0.3501, 0.6852, 0.6356], ["O", 0.9939, 0.9989, 0.6372], ["Sc", 0.6564, 0.1494, 0.7778], ["O", 0.2676, 0.9043, 0.703], ["Sc", 0.8227, 0.9862, 0.9364], ["O", 0.6698, 0.8252, 0.6369], ["Sc", 0.9167, 0.4006, 0.7167], ["O", 0.8809, 0.3527, 0.9192], ["O", 0.3426, 0.575, 0.7464], ["Sc", 0.5201, 0.3616, 0.9396], ["O", 0.0564, 0.892, 0.7411], ["Si", 0.0704, 0.9167, 0.8236], ["O", 0.0967, 0.5748, 0.6993], ["O", 0.9231, 0.9074, 0.8098], ["Sc", 0.0103, 0.7294, 0.7679], ["Sc", 0.7841, 0.0557, 0.7223], ["O", 0.9198, 0.6437, 0.9108], ["O", 0.3425, 0.1987, 0.9632], ["Sc", 0.394, 0.2157, 0.779], ["Sc", 0.8428, 0.8269, 0.6603], ["O", 0.9562, 0.2361, 0.7064], ["O", 0.6041, 0.6166, 0.7984], ["O", 0.7024, 0.0352, 0.9143], ["O", 0.0116, 0.4796, 0.9643], ["Si", 0.5127, 0.7728, 0.8361], ["O", 0.6181, 0.329, 0.7896], ["O", 0.3256, 0.3411, 0.8559], ["O", 0.8428, 0.5492, 0.7382], ["O", 0.0182, 0.505, 0.6344], ["Sc", 0.4885, 0.0635, 0.7193], ["Sc", 0.335, 0.8419, 0.7849], ["O", 0.4919, 0.9978, 0.6377], ["O", 0.142, 0.3386, 0.9648], ["O", 0.4447, 0.0564, 0.7904], ["O", 0.6593, 0.3256, 0.965], ["Si", 0.3039, 0.7153, 0.8837], ["Sc", 0.3063, 0.5028, 0.6591], ["O", 0.8284, 0.6716, 0.9634], ["O", 0.6146, 0.011, 0.6915], ["O", 0.6017, 0.2934, 0.9074]]}, "structure_after_r2scan": {"lattice_angstrom": [[9.228, 5.328, 0.0], [-9.228, 5.328, 0.0], [0.0, 0.0, 45.67]], "sites_fractional": [["Si", 0.0006, 0.4966, 0.5991], ["Si", 0.1622, 0.8282, 0.6011], ["Si", 0.9989, 0.9984, 0.6006], ["Si", 0.1589, 0.3269, 0.6012], ["Si", 0.3328, 0.6682, 0.5995], ["Si", 0.3314, 0.1668, 0.5998], ["Si", 0.4948, 0.4977, 0.6001], ["Si", 0.6677, 0.8304, 0.6001], ["Si", 0.497, 0.998, 0.6005], ["Si", 0.6624, 0.3317, 0.5996], ["Si", 0.8338, 0.6616, 0.5999], ["Si", 0.8298, 0.1643, 0.6012], ["C", 0.1665, 0.6665, 0.586], ["C", 0.3302, 0.9976, 0.5873], ["C", 0.1642, 0.1646, 0.5868], ["C", 0.3277, 0.4972, 0.587], ["C", 0.5016, 0.8336, 0.5867], ["C", 0.497, 0.3331, 0.586], ["C", 0.6652, 0.6631, 0.587], ["C", 0.8323, 0.9984, 0.587], ["C", 0.6632, 0.1643, 0.5868], ["C", 0.832, 0.4961, 0.5861], ["C", 0.9986, 0.8318, 0.5867], ["C", 0.9965, 0.3283, 0.5863], ["Si", 0.1668, 0.667, 0.5449], ["Si", 0.3326, 0.9993, 0.5454], ["Si", 0.1659, 0.1663, 0.5452], ["Si", 0.3316, 0.499, 0.5453], ["Si", 0.5007, 0.8338, 0.5451], ["Si", 0.4994, 0.3334, 0.5449], ["Si", 0.6664, 0.6659, 0.5452], ["Si", 0.8332, 0.9998, 0.5453], ["Si", 0.6661, 0.1661, 0.5453], ["Si", 0.833, 0.4991, 0.545], ["Si", 0.0, 0.8332, 0.5452], ["Si", 0.9993, 0.332, 0.5451], ["C", 0.1667, 0.5, 0.5313], ["C", 0.3333, 0.8333, 0.5313], ["C", 0.1667, 1.0, 0.5313], ["C", 0.3333, 0.3333, 0.5313], ["C", 0.5, 0.6667, 0.5313], ["C", 0.5, 0.1667, 0.5313], ["C", 0.6667, 0.5, 0.5313], ["C", 0.8333, 0.8333, 0.5313], ["C", 0.6667, 1.0, 0.5313], ["C", 0.8333, 0.3333, 0.5313], ["C", 0.0, 0.6667, 0.5313], ["C", 0.0, 0.1667, 0.5313], ["Si", 0.1667, 0.5, 0.4898], ["Si", 0.3333, 0.8333, 0.4898], ["Si", 0.1667, 1.0, 0.4898], ["Si", 0.3333, 0.3333, 0.4898], ["Si", 0.5, 0.6667, 0.4898], ["Si", 0.5, 0.1667, 0.4898], ["Si", 0.6667, 0.5, 0.4898], ["Si", 0.8333, 0.8333, 0.4898], ["Si", 0.6667, 1.0, 0.4898], ["Si", 0.8333, 0.3333, 0.4898], ["Si", 0.0, 0.6667, 0.4898], ["Si", 0.0, 0.1667, 0.4898], ["C", 0.1667, 0.6667, 0.476], ["C", 0.3333, 0.0, 0.476], ["C", 0.1667, 0.1667, 0.476], ["C", 0.3333, 0.5, 0.476], ["C", 0.5, 0.8333, 0.476], ["C", 0.5, 0.3333, 0.476], ["C", 0.6667, 0.6667, 0.476], ["C", 0.8333, 0.0, 0.476], ["C", 0.6667, 0.1667, 0.476], ["C", 0.8333, 0.5, 0.476], ["C", 0.0, 0.8333, 0.476], ["C", 0.0, 0.3333, 0.476], ["Si", 0.1667, 0.6667, 0.4346], ["Si", 0.3333, 0.0, 0.4346], ["Si", 0.1667, 0.1667, 0.4346], ["Si", 0.3333, 0.5, 0.4346], ["Si", 0.5, 0.8333, 0.4346], ["Si", 0.5, 0.3333, 0.4346], ["Si", 0.6667, 0.6667, 0.4346], ["Si", 0.8333, 0.0, 0.4346], ["Si", 0.6667, 0.1667, 0.4346], ["Si", 0.8333, 0.5, 0.4346], ["Si", 0.0, 0.8333, 0.4346], ["Si", 0.0, 0.3333, 0.4346], ["C", 1.0, 0.5, 0.421], ["C", 0.1667, 0.8333, 0.421], ["C", 0.0, 0.0, 0.421], ["C", 0.1667, 0.3333, 0.421], ["C", 0.3333, 0.6667, 0.421], ["C", 0.3333, 0.1667, 0.421], ["C", 0.5, 0.5, 0.421], ["C", 0.6667, 0.8333, 0.421], ["C", 0.5, 1.0, 0.421], ["C", 0.6667, 0.3333, 0.421], ["C", 0.8333, 0.6667, 0.421], ["C", 0.8333, 0.1667, 0.421], ["Si", 1.0, 0.5, 0.3795], ["Si", 0.1667, 0.8333, 0.3795], ["Si", 0.0, 0.0, 0.3795], ["Si", 0.1667, 0.3333, 0.3795], ["Si", 0.3333, 0.6667, 0.3795], ["Si", 0.3333, 0.1667, 0.3795], ["Si", 0.5, 0.5, 0.3795], ["Si", 0.6667, 0.8333, 0.3795], ["Si", 0.5, 1.0, 0.3795], ["Si", 0.6667, 0.3333, 0.3795], ["Si", 0.8333, 0.6667, 0.3795], ["Si", 0.8333, 0.1667, 0.3795], ["C", 0.1667, 0.6667, 0.3657], ["C", 0.3333, 0.0, 0.3657], ["C", 0.1667, 0.1667, 0.3657], ["C", 0.3333, 0.5, 0.3657], ["C", 0.5, 0.8333, 0.3657], ["C", 0.5, 0.3333, 0.3657], ["C", 0.6667, 0.6667, 0.3657], ["C", 0.8333, 0.0, 0.3657], ["C", 0.6667, 0.1667, 0.3657], ["C", 0.8333, 0.5, 0.3657], ["C", 0.0, 0.8333, 0.3657], ["C", 0.0, 0.3333, 0.3657], ["H", 0.1667, 0.6667, 0.3423], ["H", 0.3333, 0.0, 0.3423], ["H", 0.1667, 0.1667, 0.3423], ["H", 0.3333, 0.5, 0.3423], ["H", 0.5, 0.8333, 0.3423], ["H", 0.5, 0.3333, 0.3423], ["H", 0.6667, 0.6667, 0.3423], ["H", 0.8333, 0.0, 0.3423], ["H", 0.6667, 0.1667, 0.3423], ["H", 0.8333, 0.5, 0.3423], ["H", 0.0, 0.8333, 0.3423], ["H", 0.0, 0.3333, 0.3423], ["Si", 0.0035, 0.4985, 0.9994], ["Si", 0.1693, 0.8342, 0.9983], ["Si", 0.0047, 0.0066, 0.9981], ["Si", 0.1647, 0.3357, 0.0006], ["Si", 0.3357, 0.6673, 0.0007], ["Si", 0.3361, 0.1722, 0.9993], ["Si", 0.5021, 0.5006, 0.0033], ["Si", 0.6661, 0.8312, 0.9987], ["Si", 0.5016, 0.0026, 0.9987], ["Si", 0.6686, 0.3342, 0.0005], ["Si", 0.8344, 0.6689, 0.9991], ["Si", 0.8366, 0.1697, 0.0012], ["C", 0.1677, 0.667, 0.0132], ["C", 0.335, 0.0031, 0.0125], ["C", 0.1692, 0.1703, 0.0133], ["C", 0.333, 0.5003, 0.0143], ["C", 0.5022, 0.836, 0.0132], ["C", 0.5025, 0.3335, 0.0148], ["C", 0.6698, 0.6693, 0.0143], ["C", 0.8339, 0.0001, 0.0124], ["C", 0.6684, 0.1669, 0.0134], ["C", 0.8369, 0.5027, 0.0125], ["C", 0.0024, 0.8366, 0.0118], ["C", 0.9999, 0.3336, 0.0151], ["Si", 0.1665, 0.6666, 0.0547], ["Si", 0.3335, 0.0005, 0.0544], ["Si", 0.1671, 0.1671, 0.0548], ["Si", 0.3325, 0.4997, 0.0555], ["Si", 0.5006, 0.8341, 0.0548], ["Si", 0.5002, 0.3326, 0.0556], ["Si", 0.6678, 0.6678, 0.0553], ["Si", 0.8332, 0.9995, 0.0546], ["Si", 0.6666, 0.1662, 0.055], ["Si", 0.8342, 0.5007, 0.0546], ["Si", 0.0006, 0.8341, 0.0542], ["Si", 0.9999, 0.3333, 0.0557], ["C", 0.1667, 0.5, 0.0688], ["C", 0.3333, 0.8333, 0.0688], ["C", 0.1667, 1.0, 0.0688], ["C", 0.3333, 0.3333, 0.0688], ["C", 0.5, 0.6667, 0.0688], ["C", 0.5, 0.1667, 0.0688], ["C", 0.6667, 0.5, 0.0688], ["C", 0.8333, 0.8333, 0.0688], ["C", 0.6667, 1.0, 0.0688], ["C", 0.8333, 0.3333, 0.0688], ["C", 0.0, 0.6667, 0.0688], ["C", 0.0, 0.1667, 0.0688], ["Si", 0.1667, 0.5, 0.1103], ["Si", 0.3333, 0.8333, 0.1103], ["Si", 0.1667, 1.0, 0.1103], ["Si", 0.3333, 0.3333, 0.1103], ["Si", 0.5, 0.6667, 0.1103], ["Si", 0.5, 0.1667, 0.1103], ["Si", 0.6667, 0.5, 0.1103], ["Si", 0.8333, 0.8333, 0.1103], ["Si", 0.6667, 1.0, 0.1103], ["Si", 0.8333, 0.3333, 0.1103], ["Si", 0.0, 0.6667, 0.1103], ["Si", 0.0, 0.1667, 0.1103], ["C", 0.1667, 0.6667, 0.1241], ["C", 0.3333, 0.0, 0.1241], ["C", 0.1667, 0.1667, 0.1241], ["C", 0.3333, 0.5, 0.1241], ["C", 0.5, 0.8333, 0.1241], ["C", 0.5, 0.3333, 0.1241], ["C", 0.6667, 0.6667, 0.1241], ["C", 0.8333, 0.0, 0.1241], ["C", 0.6667, 0.1667, 0.1241], ["C", 0.8333, 0.5, 0.1241], ["C", 0.0, 0.8333, 0.1241], ["C", 0.0, 0.3333, 0.1241], ["Si", 0.1667, 0.6667, 0.1654], ["Si", 0.3333, 0.0, 0.1654], ["Si", 0.1667, 0.1667, 0.1654], ["Si", 0.3333, 0.5, 0.1654], ["Si", 0.5, 0.8333, 0.1654], ["Si", 0.5, 0.3333, 0.1654], ["Si", 0.6667, 0.6667, 0.1654], ["Si", 0.8333, 0.0, 0.1654], ["Si", 0.6667, 0.1667, 0.1654], ["Si", 0.8333, 0.5, 0.1654], ["Si", 0.0, 0.8333, 0.1654], ["Si", 0.0, 0.3333, 0.1654], ["C", 1.0, 0.5, 0.1791], ["C", 0.1667, 0.8333, 0.1791], ["C", 0.0, 0.0, 0.1791], ["C", 0.1667, 0.3333, 0.1791], ["C", 0.3333, 0.6667, 0.1791], ["C", 0.3333, 0.1667, 0.1791], ["C", 0.5, 0.5, 0.1791], ["C", 0.6667, 0.8333, 0.1791], ["C", 0.5, 1.0, 0.1791], ["C", 0.6667, 0.3333, 0.1791], ["C", 0.8333, 0.6667, 0.1791], ["C", 0.8333, 0.1667, 0.1791], ["Si", 1.0, 0.5, 0.2205], ["Si", 0.1667, 0.8333, 0.2205], ["Si", 0.0, 0.0, 0.2205], ["Si", 0.1667, 0.3333, 0.2205], ["Si", 0.3333, 0.6667, 0.2205], ["Si", 0.3333, 0.1667, 0.2205], ["Si", 0.5, 0.5, 0.2205], ["Si", 0.6667, 0.8333, 0.2205], ["Si", 0.5, 1.0, 0.2205], ["Si", 0.6667, 0.3333, 0.2205], ["Si", 0.8333, 0.6667, 0.2205], ["Si", 0.8333, 0.1667, 0.2205], ["C", 0.1667, 0.6667, 0.2343], ["C", 0.3333, 0.0, 0.2343], ["C", 0.1667, 0.1667, 0.2343], ["C", 0.3333, 0.5, 0.2343], ["C", 0.5, 0.8333, 0.2343], ["C", 0.5, 0.3333, 0.2343], ["C", 0.6667, 0.6667, 0.2343], ["C", 0.8333, 0.0, 0.2343], ["C", 0.6667, 0.1667, 0.2343], ["C", 0.8333, 0.5, 0.2343], ["C", 0.0, 0.8333, 0.2343], ["C", 0.0, 0.3333, 0.2343], ["H", 0.1667, 0.6667, 0.2578], ["H", 0.3333, 0.0, 0.2578], ["H", 0.1667, 0.1667, 0.2578], ["H", 0.3333, 0.5, 0.2578], ["H", 0.5, 0.8333, 0.2578], ["H", 0.5, 0.3333, 0.2578], ["H", 0.6667, 0.6667, 0.2578], ["H", 0.8333, 0.0, 0.2578], ["H", 0.6667, 0.1667, 0.2578], ["H", 0.8333, 0.5, 0.2578], ["H", 0.0, 0.8333, 0.2578], ["H", 0.0, 0.3333, 0.2578], ["O", 0.8679, 0.9688, 0.6903], ["O", 0.3799, 0.4008, 0.9163], ["Sc", 0.2879, 0.6935, 0.7233], ["O", 0.5042, 0.0046, 0.9621], ["Sc", 0.1885, 0.1932, 0.9335], ["O", 0.6258, 0.486, 0.6946], ["O", 0.4447, 0.8804, 0.7458], ["Sc", 0.8, 0.4441, 0.8911], ["O", 0.6456, 0.3252, 0.6353], ["O", 0.4284, 0.6689, 0.6906], ["Si", 0.8154, 0.685, 0.9284], ["O", 0.8277, 0.3957, 0.6818], ["O", 0.6671, 0.897, 0.8275], ["O", 0.1658, 0.0494, 0.6904], ["Sc", 0.0743, 0.8569, 0.8957], ["O", 0.492, 0.1648, 0.6822], ["O", 0.8933, 0.7077, 0.6906], ["O", 0.4625, 0.3965, 0.7563], ["O", 0.142, 0.8354, 0.8019], ["Sc", 0.4643, 0.5167, 0.7186], ["Sc", 0.7766, 0.3908, 0.823], ["O", 0.7051, 0.1955, 0.7352], ["O", 0.1859, 0.5368, 0.8769], ["O", 0.8752, 0.8468, 0.9157], ["Sc", 0.6728, 0.5064, 0.7697], ["O", 0.4103, 0.7156, 0.9102], ["Sc", 0.849, 0.0515, 0.8093], ["O", 0.2356, 0.7989, 0.899], ["O", 0.3365, 0.3723, 0.6874], ["Sc", 0.6932, 0.2008, 0.6626], ["O", 0.1831, 0.8296, 0.9629], ["Si", 0.1968, 0.9777, 0.7194], ["O", 0.7882, 0.0384, 0.768], ["O", 0.8474, 0.5851, 0.8005], ["Sc", 0.3375, 0.8278, 0.9404], ["O", 0.3339, 0.0977, 0.7394], ["Sc", 0.0253, 0.3361, 0.8763], ["O", 0.2721, 0.3015, 0.7995], ["O", 0.152, 0.3181, 0.6378], ["Sc", 0.3943, 0.5144, 0.7842], ["O", 0.4775, 0.4907, 0.6362], ["O", 0.0337, 0.2427, 0.9178], ["O", 0.6637, 0.8218, 0.9623], ["Sc", 0.4779, 0.6185, 0.9378], ["O", 0.0109, 0.0311, 0.9627], ["Sc", 0.6745, 0.1763, 0.933], ["O", 0.8851, 0.3859, 0.8592], ["O", 0.0475, 0.2126, 0.8399], ["Sc", 0.3016, 0.0019, 0.6608], ["O", 0.8497, 0.1844, 0.9636], ["Si", 0.9923, 0.3307, 0.945], ["Si", 0.2065, 0.2315, 0.832], ["Sc", 0.0465, 0.1471, 0.6745], ["O", 0.0084, 0.8135, 0.8539], ["O", 0.1656, 0.677, 0.7598], ["O", 0.8201, 0.1611, 0.6368], ["Sc", 0.5225, 0.8379, 0.6615], ["O", 0.1953, 0.0727, 0.8279], ["O", 0.1602, 0.8245, 0.6375], ["Sc", 0.4934, 0.3421, 0.6641], ["O", 0.6887, 0.6574, 0.7353], ["O", 0.7974, 0.2187, 0.81], ["Sc", 0.7514, 0.6821, 0.8286], ["O", 0.3333, 0.1708, 0.6359], ["O", 0.8457, 0.6627, 0.6356], ["O", 0.504, 0.4999, 0.968], ["O", 0.4076, 0.6964, 0.8062], ["O", 0.1769, 0.0569, 0.9053], ["Sc", 0.5012, 0.463, 0.8758], ["O", 0.6928, 0.4888, 0.8547], ["Sc", 0.9852, 0.6016, 0.6651], ["O", 0.4055, 0.7939, 0.8564], ["Si", 0.7696, 0.6006, 0.713], ["O", 0.3479, 0.6704, 0.9647], ["O", 0.6475, 0.5798, 0.9176], ["O", 0.5521, 0.6487, 0.853], ["O", 0.3495, 0.6798, 0.6356], ["O", 0.996, 0.9975, 0.6371], ["Sc", 0.6566, 0.1333, 0.778], ["O", 0.277, 0.8943, 0.702], ["Sc", 0.8249, 0.985, 0.9361], ["O", 0.6723, 0.8241, 0.637], ["Sc", 0.924, 0.3958, 0.7165], ["O", 0.8863, 0.3483, 0.9185], ["O", 0.3437, 0.5623, 0.746], ["Sc", 0.52, 0.3574, 0.94], ["O", 0.0638, 0.878, 0.7402], ["Si", 0.0699, 0.9031, 0.8236], ["O", 0.1016, 0.5695, 0.6987], ["O", 0.9215, 0.8914, 0.8098], ["Sc", 0.0108, 0.7157, 0.7675], ["Sc", 0.7937, 0.0512, 0.7222], ["O", 0.9179, 0.6385, 0.9106], ["O", 0.3425, 0.1948, 0.9632], ["Sc", 0.3928, 0.1997, 0.7795], ["Sc", 0.846, 0.8249, 0.6601], ["O", 0.9656, 0.233, 0.7064], ["O", 0.6039, 0.6007, 0.7978], ["O", 0.703, 0.0333, 0.9141], ["O", 0.0097, 0.4743, 0.964], ["Si", 0.5109, 0.7603, 0.8358], ["O", 0.6162, 0.3128, 0.7896], ["O", 0.3282, 0.3283, 0.8555], ["O", 0.8419, 0.537, 0.7374], ["O", 0.0152, 0.5007, 0.6341], ["Sc", 0.4969, 0.0552, 0.719], ["Sc", 0.3344, 0.8282, 0.785], ["O", 0.4904, 0.9918, 0.6374], ["O", 0.1423, 0.336, 0.9644], ["O", 0.4442, 0.0418, 0.7907], ["O", 0.6605, 0.3233, 0.9649], ["Si", 0.3016, 0.704, 0.8838], ["Sc", 0.3084, 0.4978, 0.6589], ["O", 0.8282, 0.6688, 0.9632], ["O", 0.6223, 0.0048, 0.691], ["O", 0.6048, 0.2919, 0.9074]]}, "definitions": "The barrier for holes is the channel's valence edge less the insulator's, and that for electrons is the insulator's conduction edge less the channel's. By our own rule, the glass's valence edge passes over one filled level for every 20 anions, which in oxides usually puts it 0.2 to 0.7 eV under the highest, and with nitrogen can put it further. Its conduction edge passes over up to as many empty levels that are spread over fewer than ten atoms.", "run_times": ["r²SCAN and HSE06 on the channel's crystal (8 atoms): 8 s on 16 vCPUs (Intel Xeon).", "melt, quench and vibrations of the glass with PET-MAD, 6 runs (104 atoms): 2,207 to 3,698 s each on 4 vCPUs (AMD EPYC).", "r²SCAN relaxation of the glass in the DFT code, 6 runs (104 atoms): 106 to 353 s each on 16 vCPUs (AMD EPYC, Intel Xeon).", "levels of the glass in the DFT code, once with HSE06 and twice with dielectric-dependent PBE0, 6 runs (104 atoms): 241 to 476 s each on 16 vCPUs (AMD EPYC, Intel Xeon).", "melt and quench of the insulator on the channel with PET-MAD, 10 runs (284 atoms): 1,145 to 1,825 s each on 16 vCPUs (AMD EPYC, Intel Xeon).", "r²SCAN relaxation of the stack in the DFT code, 10 runs (380 atoms): 233 to 642 s each on 16 vCPUs (Intel Xeon)."]}